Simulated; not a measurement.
{"formula": "Ag3Sn4", "space_group": "C2/m", "property": "Mössbauer parameters", "of": {"nucleus": "119Sn"}, "method": {"name": "r²SCAN", "program": "dft", "known_error": "In our tests its isomer shifts missed 27 measured ones by 0.12 mm/s on average, and its splittings were typically a quarter off, and too large for tin(II)."}, "notes": ["The parameters are for atoms at rest. Velocities are for the γ ray of 23.87 keV. The splitting has the sign of eQVzz, for the excited level's tabulated quadrupole moment Q of −132 mb (Stone, IAEA, INDC(NDS)-0833, 2021). A site's number counts its element's sites in the structure's order.", "The isomer shift is against CaSnO₃ or SnO₂, from the density at the nucleus by a straight line that is fitted to the measured shifts of 27 sites. How well it ranks similar crystals hasn't been tested.", "Spin–orbit coupling is left out, which can move the gradients at and beside Sn. In our tests it moved some heavy elements' by next to nothing, and Bi's in Bi₂Se₃ by over half.", "The remaining notes are on the crystal's structure and ground state.", "r²SCAN puts grey tin, the reference for Sn, about 0.1 eV per atom too far below white tin, the metal (against the real difference in Mehl et al., arXiv:2010.07168). So a metal's formation energy can be about 0.1 eV too high for each Sn atom, as our fit to measured intermetallics also finds, with a wide scatter. That changes its energy above the hull only where elemental Sn is a competing phase."], "structure": {"cell": {"a": 7.772, "b": 4.545, "c": 9.907, "beta": 105.33}, "sites": [["Ag", "2a", 0, 0, 0], ["Ag", "4i", 0.0952, 0, 0.2896], ["Sn", "4i", 0.2012, 0, 0.5952], ["Sn", "4i", 0.3801, 0, 0.1353]], "relaxed_in": "r²SCAN", "starting_structure": "a calculated one from the Alexandria database"}, "values": {"sites": {"Sn1": {"isomer_shift_mm_per_s": 2.45, "quadrupole_splitting_mm_per_s": -0.23, "Vzz_1e21_V_per_m2": 2.71, "asymmetry": 0.34, "Vzz_axis": "towards a neighbouring Ag"}, "Sn2": {"isomer_shift_mm_per_s": 2.56, "quadrupole_splitting_mm_per_s": -0.57, "Vzz_1e21_V_per_m2": 6.87, "asymmetry": 0.05, "Vzz_axis": "at 65° to its shortest bond (to Ag)"}}, "mean_isomer_shift_mm_per_s": 2.51}, "ground_state": {"method": "r²SCAN", "program": "dft", "energy_above_hull_meV_per_atom": 112, "magnetic_order": "none"}, "notes_on_the_results": {"notes": ["At Sn1, a coarser mesh of k-points changes the quadrupole splitting by 0.01 mm/s.", "By Löwdin's projections, Sn1's valence shell holds 1.63 s and 2.63 p electrons, of which the p orbital along the axis of Vzz holds 0.87 electrons, and the two across it 0.88 each on average; Sn2's valence shell holds 1.73 s and 2.68 p electrons, of which the p orbital along the axis of Vzz holds 0.81 electrons, and the two across it 0.93 each on average. These counts move charge from anions to cations, so they compare only between sites with like neighbours, and to about 0.03 electron. In our tests an imbalance of under 0.2 electron followed the gradient poorly. In a few test crystals an s electron was worth about +3.6 mm/s of shift, and a p electron −0.4.", "The remaining notes are on the crystal's structure and ground state.", "The crystal's structure is within 0.1 Å of space group R-3m."]}, "run_times": {"this_property": ["r²SCAN single point with electric field gradients, 2 runs (7 atoms): 14 s (1,152 k-points) and 16 s (2,268 k-points) on 16 vCPUs (AMD EPYC).", "r²SCAN single point (7 atoms, 540 k-points): 11 s on 16 vCPUs (AMD EPYC).", "Together these used 11 vCPU-minutes."]}}